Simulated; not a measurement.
{"formula": "Y2AgZn3Al4", "space_group": "P-4m2", "property": "plasma frequency and Fermi velocity", "method": {"name": "r²SCAN", "program": "The DFT code and BoltzTraP2 26.3.1", "known_error": "In our tests on 28 metals, its plasma frequencies missed the measured ones by 13% in the median and were mostly too high, most of all in the magnets Fe and FeSn, at 1.7 and 2.6 times the measured."}, "notes": ["BoltzTraP2 interpolated the bands from 702 irreducible k-points. The sums over the Fermi surface are at 300 K, without spin–orbit coupling. The plasma frequency is Drude's, unscreened. All electrons are taken to have one mean free path λ, which isn't calculated. Correlations that make electrons heavier are left out."], "structure": {"cell": {"a": 4.147, "c": 10.828}, "sites": [["Y", "2g", 0, 0.5, 0.2531], ["Ag", "1a", 0, 0, 0], ["Zn", "1b", 0.5, 0.5, 0], ["Zn", "2g", 0, 0.5, 0.6391], ["Al", "1c", 0.5, 0.5, 0.5], ["Al", "1d", 0, 0, 0.5], ["Al", "2g", 0, 0.5, 0.8627]], "relaxed_in": "r²SCAN", "starting_structure": "a calculated one from the Alexandria database"}, "values": {"plasma_frequency_eV": 4.88, "rms_fermi_velocity_1e5_m_per_s": 7.34, "resistivity_times_mean_free_path_1e-16_ohm_m2": 15.9, "lowest_plasma_frequency_eV": 4.73, "highest_plasma_frequency_eV": 4.96, "resistivity_times_mean_free_path_along_best_axis_1e-16_ohm_m2": 15.3, "resistivity_times_mean_free_path_along_worst_axis_1e-16_ohm_m2": 17.3}, "ground_state": {"method": "r²SCAN", "program": "dft", "energy_above_hull_meV_per_atom": 35, "magnetic_order": "none"}, "notes_on_the_results": {"notes": ["The plasma frequency is 4.96 eV in the ab plane and 4.73 along c, with a root mean square of 4.88. On their own k-mesh, these sums have 0.32 states per eV and atom at the Fermi level.", "The resistivity times λ is 15.3 × 10⁻¹⁶ Ω m² in the ab plane and 17.3 along c, with a harmonic mean of 15.9."]}, "run_times": {"this_property": ["r²SCAN single point with band energies (10 atoms, 256 k-points, bands at 50 k-points): 20 s on 4 vCPUs (AMD EPYC).", "r²SCAN single point with band energies, 6 runs (10 atoms, 256 k-points): from 12 s (bands at 126 k-points) to 20 s (bands at 702 k-points) on 16 vCPUs (AMD EPYC), summing to 99 s.", "BoltzTraP2, band interpolation and Boltzmann transport, 4 runs (10 atoms, 5 bands): from 8 s (50 irreducible k-points) to 15 s (702 irreducible k-points) on 4 vCPUs (AMD EPYC), summing to 42 s.", "Together these used 31 vCPU-minutes."]}}